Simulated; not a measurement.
{"formula": "CaZnGa6", "space_group": "P4/mmm", "property": "orbital make-up of the electronic states", "method": {"name": "r²SCAN, with Löwdin's projections of the states", "program": "our DFT code", "known_error": "In our tests on 61 crystals, our DFT code and VASP agreed within 0.05 eV on a centre and 1 point on a share nine times in ten, but another choice of orbitals often changes a share by 10 to 60% of itself, and typically moves a centre by 0.1 eV, or by 0.3 for an early metal's d and 0.7 for a metal's p."}, "notes": ["Our DFT code projects the states on free atoms' orbitals, made orthogonal by Löwdin's method, and our own script averages over energy, so counts and shares are approximate.", "A shell's centre is the mean energy of the middle 80% of its filled states, over all its element's atoms, and its marks are the means around their 10% and 90% points. Its count includes its share of the bonds, so a formally empty shell has one too.", "In our tests against measurement (in arXiv:1505.05245 and arXiv:2007.11150), r²SCAN put the d states of Zn and Cd 1.6 to 3.2 eV too high.", "Energies are from the Fermi level, and states are counted down to −17 eV. A shell may have gaps between its marks, so its centre is a mean and needn't be a level. Weight in a distant band can pull a mark far out, and the centre too.", "Densities of states are of both spins, and are converged to about 5%, except beside narrow peaks and in dips. Those at the Fermi level are averaged over about 0.1 eV, so beside a steep edge they take in its tail.", "The rest of the states lies in shells that aren't named, such as most elements' outer s, or in no orbital, as between the atoms. Most metals' empty p shells aren't projected on, so their neighbours' counts and shares take in part of that weight.", "The empty d shell of Ca is projected on for the shares, and not for the counts.", "The d shell of Ca is wide enough to take in part of the neighbours' states, so its weight at the Fermi level can be too high."], "structure": {"cell": {"a": 4.481, "c": 7.633}, "sites": [["Ca", "1a", 0, 0, 0], ["Zn", "1b", 0, 0, 0.5], ["Ga", "2h", 0.5, 0.5, 0.1591], ["Ga", "4i", 0, 0.5, 0.3262]], "relaxed_in": "r²SCAN", "starting_structure": "a calculated one from the Alexandria database"}, "values": {"filled_shells": {"Zn 3d": {"electrons_per_atom": 9.9, "centre_eV": -8.13, "lower_mark_eV": -8.5, "upper_mark_eV": -7.8}, "Ga 4s": {"electrons_per_atom": 1.1, "centre_eV": -6.77, "lower_mark_eV": -10.3, "upper_mark_eV": -2.2}, "Ga 4p": {"electrons_per_atom": 2.3, "centre_eV": -3.81, "lower_mark_eV": -8.7, "upper_mark_eV": -0.9}}, "states_at_the_fermi_level_per_eV_per_atom": 0.22, "mean_states_per_eV_per_atom_in_ranges_from_the_fermi_level": {"−1.5 to 0 eV": 0.27, "−0.3 to 0 eV": 0.26, "0 to 0.3 eV": 0.2, "0 to 1.5 eV": 0.34}, "shares_at_the_fermi_level_percent": {"Ga 4p": 64, "Ga 4s": 19, "Ca 3d": 10, "the rest": 8}, "states_at_the_fermi_level_per_eV_per_atom_of_its_element": {"Ca 3d": 0.17, "Zn 3d": 0.008, "Ga 4s": 0.055, "Ga 4p": 0.19}}, "ground_state": {"method": "r²SCAN", "program": "our DFT code", "energy_above_hull_meV_per_atom": 19, "magnetic_order": "none"}, "notes_on_the_results": {"notes": ["Within 1.5 eV of the Fermi level the density of states, per eV and atom and averaged over about 0.1 eV, is highest (0.47) at the upper end of that range. Within 1.5 eV of the Fermi level it is lowest (0.17) at −0.60 eV."]}, "run_times": {"this_property": ["Our DFT code, r²SCAN single point with density of states, 2 runs (8 atoms, 320 k-points, 2,025-point k-mesh for the density of states): 12 to 13 s each on 16 vCPUs (AMD EPYC).", "Of these, the runs added for the analysis of the shells (methods run: r²SCAN) used 3.2 vCPU-minutes.", "Of these, the runs added for the analysis of the Fermi level (methods run: r²SCAN) used 3.5 vCPU-minutes.", "A calculation may also rest on runs that weren't added for it."]}}